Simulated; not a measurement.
{"formula": "YScH2Br4", "space_group": "P-6m2", "property": "Bader charges", "method": {"name": "r²SCAN+rVV10, with Bader's analysis of the density", "program": "our DFT code", "known_error": "In our tests on over 100 crystals, our DFT code's and VASP's mean charges of an element differed by 0.01 e in the median, and by about 0.3 e at most, in perchlorates, where our DFT code's match a calculation with all the electrons."}, "notes": ["A Bader charge is not an oxidation state: in a salt it's usually smaller, and in an alloy it also counts how the atoms share the space.", "Our own script averages the atoms' charges, and gives any maximum of the density on a bond between two like atoms of a non-metal or metalloid to those atoms.", "The remaining notes are on the crystal's structure and ground state.", "The gap of a halide in r²SCAN+rVV10 is typically 25 to 35% too narrow, by our tests."], "values": {"mean_charges_e": {"Y": 1.98, "Sc": 1.86, "H": -0.61, "Br": -0.65}, "mean_basin_volumes_Å3": {"Y": 13.4, "Sc": 10.3, "H": 7.1, "Br": 31.9}}, "structure": {"cell": {"a": 3.706, "c": 13.917}, "sites": [["Y", "1a", 0, 0, 0], ["Sc", "1b", 0, 0, 0.5], ["H", "1c", "1/3", "2/3", 0], ["H", "1f", "2/3", "1/3", 0.5], ["Br", "2h", "1/3", "2/3", 0.3703], ["Br", "2i", "2/3", "1/3", 0.1397]], "relaxed_in": "r²SCAN+rVV10", "starting_structure": "a calculated one from the Open Quantum Materials Database"}, "ground_state": {"method": "r²SCAN+rVV10", "program": "our DFT code", "energy_above_hull_meV_per_atom": 17, "magnetic_order": "none"}, "run_times": {"this_property": ["Our DFT code, r²SCAN+rVV10 single point with Bader charges (8 atoms, 300 k-points): 14 s on 4 vCPUs (Intel Xeon)."]}}